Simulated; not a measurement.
{"formula": "YSc3Rh", "space_group": "Pmmn", "property": "magnetic ground state among collinear orders", "method": {"name": "r²SCAN", "program": "dft", "known_error": "On metals with no moment on V to Ni or in an f shell in our tests, it told rightly whether a magnet has a net moment or is an antiferromagnet in 4 of 7, gave moments to 7 of 18 that have no magnetic order, and made weak magnets' moments several times too large. Its competing phases and elements may have used any of our builds. Put on one zero, their energies agreed within 0.13 meV per atom in nine of ten, but about one magnetic run in fifty ended in another state."}, "values": {"magnetic_order": "none", "kind_of_order_is_decided_in_this_method": true, "net_moment_μB_per_formula_unit": 0.0}, "structure": {"origin_choice": 2, "cell": {"a": 4.98, "b": 7.542, "c": 6.251}, "sites": [["Y", "2a", 0.25, 0.25, 0.2012], ["Sc", "2b", 0.25, 0.75, 0.0976], ["Sc", "4e", 0.25, 0.0517, 0.6804], ["Rh", "2b", 0.25, 0.75, 0.5086]], "relaxed_in": "r²SCAN", "starting_structure": "a calculated one from the Alexandria database"}, "ground_state": {"method": "r²SCAN", "program": "dft", "energy_above_hull_meV_per_atom": 105}, "notes_on_the_results": {"notes": ["No lower state came from starting with parallel or opposed spins."]}}